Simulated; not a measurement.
{"formula": "Yb6IrO12", "space_group": "R-3", "property": "effective masses", "method": {"name": "r²SCAN without spin–orbit coupling or phonons, as the bare bands' conductivity masses, averaged over each edge's carriers at 300 K", "program": "The DFT code and BoltzTraP2 26.3.1"}, "notes": ["A carrier's mass is the harmonic mean over directions.", "The distance to the next band is the least at one k-point, among the states within 0.1 eV of the edge.", "A density-of-states mass is that of one band with both spins which would hold as many carriers.", "The moments are held in their order, which a real crystal may have lost at 300 K. Another order, even of nearly the same energy, can halve or double a heavy mass.", "Coordinates of k are in the reciprocal axes of the conventional cell.", "The remaining notes are on the crystal's structure and ground state.", "r²SCAN binds trivalent Yb too weakly, by about 0.6 eV for each Yb atom beyond its usual error, and divalent YbCl₂ by 0.4, in our tests against measurement. It also puts Yb's filled 4f levels too high, which narrows the gap of a compound of divalent Yb or closes it.", "The ground state's two gaps alone don't show whether spin–orbit coupling has inverted the bands.", "Beside the open 4f shell of trivalent Ce, Eu or Yb, the gap in r²SCAN usually opens at the 4f levels, and was 4 to 8 times too narrow in our tests on five oxides.", "With spin–orbit coupling a gap in r²SCAN is usually too narrow, unless the bands are inverted, so it needn't be nearer the real one than the gap without.", "The magnetic orders were compared without spin–orbit coupling, which is strong on Ir, and can change which is lowest.", "r²SCAN can choose the wrong magnetic order, or give one to a crystal that really has none."], "caution": "Some of these results are doubtful; see the notes after them.", "structure": {"cell": {"a": 9.592, "c": 9.156}, "sites": [["Yb", "18f", 0.0433, 0.2553, 0.6464], ["Ir", "3a", 0, 0, 0], ["O", "18f", 0.0322, 0.2231, 0.4], ["O", "18f", 0.0417, 0.1898, 0.8887]], "relaxed_in": "r²SCAN", "starting_structure": "a guess, made by putting other elements into another crystal's structure, and relaxing or resizing it with learned potentials"}, "values": {"electron_mass_mₑ": 6.3, "electron_masses_by_direction_mₑ": {"in the ab plane": 8.2, "along c": 4.3}, "electron_density_of_states_mass_mₑ": 6.7, "effective_density_of_conduction_states_at_300_K_per_cm3": 4.4e+20, "conduction_bottom_at": "zone-boundary point k = (0.5, 0.5, 0)", "distance_to_the_next_conduction_band_of_its_spin_eV": 0.0, "distance_to_the_conduction_bottom_of_the_other_spin_eV": 3.15, "hole_mass_mₑ": 3.9, "hole_masses_by_direction_mₑ": {"in the ab plane": 6.7, "along c": 2.1}, "hole_density_of_states_mass_mₑ": 2.6, "effective_density_of_valence_states_at_300_K_per_cm3": 1.1e+20, "valence_top_at": "Γ", "distance_to_the_next_valence_band_of_its_spin_eV": 0.03, "distance_to_the_valence_top_of_the_other_spin_eV": 0.37}, "ground_state": {"method": "r²SCAN", "program": "dft", "energy_above_hull_meV_per_atom": 0, "magnetic_order": "ferromagnetic"}, "notes_on_the_results": {"notes": ["Spin–orbit coupling, which is left out, takes much of r²SCAN's gap, so the real masses may be far from these, and even several times lighter.", "The gap of these bands, 0.46 eV, is well under HSE06's, 1.72, but HSE06 can overstate the gaps of such compounds, so either may be the nearer.", "The real crystal may be a metal, without these band edges."], "on_the_method": {"known_error": "We have no test on magnets or on bands as narrow as its electrons' and holes', whose masses depend strongly on the functional, and whose real carriers often hop as small polarons."}}, "run_times": {"this_property": ["r²SCAN single point with band energies, 8 runs (19 atoms, 192 k-points, spin-polarised): from 25 s (bands at 46 k-points) to 74 s (bands at 160 k-points) on 16 vCPUs (Intel Xeon), summing to 6.3 min.", "BoltzTraP2, band interpolation and Boltzmann transport (19 atoms, 17 bands, 409 irreducible k-points): 8 s on 4 vCPUs (Intel Xeon).", "Together these used 1.7 vCPU-hours."]}}